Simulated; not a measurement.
{"subject": "Diffusion of one Na adatom on Al(100)", "series": ["Adatoms on Al(100), in which the adatom changes", "Na adatoms on metals' fcc (100) faces, in which the substrate's metal changes"], "substrate": "The cell has Al₈₀ and one adatom, in 11.28 × 11.28 Å at 90°, and is 23.5 Å high. It was cut from the fcc crystal (a = 3.990 Å in r²SCAN+rVV10), with close-packed rows along x, and its lowest 32 atoms are held. The clean slab was relaxed in each semilocal method, also from one random shake, which found nothing lower by over 0.02 eV. No other reconstruction was tried, whatever the real face does.", "method": {"r²SCAN+rVV10": "Plane-wave PAW in the DFT code, with a cutoff of 450 eV (the middle of a smooth one), 3 × 3 k-points centred on Γ, Gaussian smearing of 0.15 eV extrapolated to zero, and a dipole correction. Sites and saddles were run without spin, unless a test of each found a lower magnetic state. Each site and saddle is converged to 0.03 eV/Å on DFT's own forces, and each saddle's DFT curvature along its path is negative or nearly zero, unless a doubt says otherwise. Forces had an SCF tolerance of 1e-6 eV an atom, which is looser than the default. Each energy had the default, and the program's search for lower electronic states.", "PBEsol": "Converged in the same way at its own lattice constant (+0.6%), with a cutoff of 420 eV. Its points began at r²SCAN+rVV10's, and it had no search of its own for other sites or paths.", "RPBE": "Converged in the same way at its own lattice constant (+1.9%), with a cutoff of 420 eV. Its points began at r²SCAN+rVV10's, and it had no search of its own for other sites or paths.", "search": "The learned potential PET-MAD-S v1.6.0, corrected to this case's 7 r²SCAN+rVV10 points, proposed the structures. From 4 unlike places it found 1 site and traced 1 path between sites. Exchange with the surface's atoms isn't covered. Every energy here is DFT's, but which sites a saddle joins, and the stability of each point in other directions, rest on that corrected potential.", "left_out": "The energies have no zero-point or thermal part, and no spin–orbit coupling. The cell is neutral, and the surface has no defects but those named."}, "known_errors": ["Against 87 measured barriers on flat faces, mostly of metals, r²SCAN+rVV10's median error is 26% (0.08 eV), more often too high than too low, which misses our mark of 20%. Between cases that share an adatom or a substrate and differ by over 0.1 eV, it has the right order in 169 of 186 pairs, with a mean error of 47% of the mean difference. The measurements have errors too, and those of different laboratories sometimes differ severalfold. On the 67 that all three have, the median errors are 25% in r²SCAN+rVV10, 26% in PBEsol and 19% in RPBE.", "Against 26 measured adsorption energies of metal atoms, nearly all on metals, r²SCAN+rVV10's median error is 26% (0.53 eV; always guessing the measured median gives 15%), and it binds too strongly in 21. That misses our mark of 10%.", "A harder search from other starts, begun on another potential, was made for 24 random cases of this sort. It changed none of 31 barriers by over 0.03 eV, and 2 more had a value in only one of the searches. Rearranged structures are only met by chance, and it met one over 0.1 eV below the usual search's lowest in 1 of those cases. In one its lowest site was 1.6 eV (20%) higher.", "In 15 random cases on flat metals, two more layers with a finer k-mesh and more vacuum changed barriers by a mean of 0.01 eV (2% of their mean size) and at most 0.03 eV, and adsorption energies by a mean of 0.04 eV (1% or less of their mean size) and at most 0.14 eV. In 1 case the larger cell gave no barrier. In one more the two cells' lowest sites were unlike structures, 2.8 eV apart.", "In 11 random cases on flat metals, a wider cell changed barriers by a mean of 0.01 eV (3% of their mean size) and at most 0.07 eV, and adsorption energies by a mean of 0.04 eV (1% of their mean size) and at most 0.11 eV. In one more the two cells' lowest sites were unlike structures, 1.1 eV apart."], "meanings": "An adsorption energy is from the clean slab and the free atom, and is negative where the atom binds. A barrier for hopping is the highest saddle on the lowest route that was found from the adatom's lowest site to a copy of it, less that site's energy. A structure counts as rearranged, and not as a site, if an atom of the slab has left its place, or if the adatom lies over 2 Å below where it would touch the slab from above (by covalent radii).", "energies_eV": {"barrier for hopping, in the easiest direction": {"r²SCAN+rVV10": 0.139, "PBEsol": 0.135, "RPBE": 0.134}, "adsorption energy": {"r²SCAN+rVV10": -1.819, "PBEsol": -1.757, "RPBE": -1.536}}, "agreement_between_methods": ["The barrier for hopping spans 0.005 eV among these 3 methods, or 4% of their mean size.", "The adsorption energy spans 0.283 eV among these 3 methods, or 17% of their mean size.", "They agree on the sign of each energy that more than one of them gives."], "rates_per_second": {"about": "At 25, 100, 250 and 400 °C, for crossing one copy of that saddle from the site that its barrier counts from, by transition-state theory with no tunnelling or recrossing. Every method takes r²SCAN+rVV10's prefactors, which treat the adatom alone, on a held slab, as a quantum harmonic oscillator. The prefactors haven't been checked against measurements, and an error of 0.1 eV in a barrier changes a rate 49-fold at 25 °C and 5.6-fold at 400 °C.", "hopping, in the easiest direction": {"prefactor": "2.4e12, 2.4e12, 2.4e12, 2.4e12 (from vibrations of 2.4, 2.4 and 4.9 THz at the site, and 2.3 and 5.2 THz across the saddle)", "note": "The barrier is under 3 kT from 250 °C in PBEsol and RPBE, and from 400 °C in r²SCAN+rVV10. The motion is then no longer by separate hops, and the rate is only a scale.", "r²SCAN+rVV10": "1.1e10, 3.2e10, 1.1e11, 2.2e11", "PBEsol": "1.2e10, 3.6e10, 1.2e11, 2.3e11", "RPBE": "1.3e10, 3.7e10, 1.2e11, 2.4e11", "fastest_over_slowest": "1.2, 1.2, 1.1, 1.1"}}, "routes_in_r²SCAN+rVV10": {"barrier for hopping, in the easiest direction": "Routes of this height span the whole plane. On the corrected potential one of them has 1 move, of 2.8 Å, and advances by (-2.8, 0.0) Å."}, "sites_and_saddles_in_r²SCAN+rVV10": {"lowest site": {"place": "a fourfold hollow", "nearest_neighbours_A": "3 Al at 3.15, 1 Al at 3.16", "height_over_the_clean_slab's_outermost_atom_A": 2.39, "most_displaced_atom_of_the_slab": "Al, by 0.05 Å", "adatom's_Hirshfeld_moment_muB": 0.0, "change_in_the_work_function_eV": -1.11, "atoms_around_the_adatom_A": "Na 0.00 0.00 0.00; Al -1.42 -1.42 -2.42; Al -1.42 1.43 -2.42; Al 1.44 -1.42 -2.42; Al 1.44 1.44 -2.42; Al 0.01 0.01 -4.44"}, "saddle of the hop": {"energy_over_the_lowest_site_eV": 0.139, "place": "a bridge", "nearest_neighbours_A": "2 Al at 2.99", "height_over_the_clean_slab's_outermost_atom_A": 2.51, "most_displaced_atom_of_the_slab": "Al, by 0.11 Å", "adatom's_Hirshfeld_moment_muB": 0.0, "change_in_the_work_function_eV": -1.24, "adatom's_rough_share_of_the_motion_along_the_path": 0.98, "atoms_around_the_adatom_A": "Na 0.00 0.00 0.00; Al -1.45 0.01 -2.61; Al 1.46 0.01 -2.61; Al -1.41 -2.81 -2.50; Al 1.41 -2.81 -2.50; Al -1.41 2.83 -2.50; Al 1.41 2.83 -2.50"}}, "clean_surface": {"work_function_eV": {"r²SCAN+rVV10": 4.42, "PBEsol": 4.35, "RPBE": 4.24}}, "free_atom": {"moment_muB": {"r²SCAN+rVV10": 1.0, "PBEsol": 1.0, "RPBE": 1.0}}, "run_times": ["r²SCAN+rVV10 relaxation of a bulk metal in the DFT code (1 atoms): 7 s on 8 vCPUs (AMD EPYC).", "r²SCAN+rVV10 relaxation of a clean slab (80 atoms): 103 s on 16 vCPUs (AMD EPYC).", "search for sites and paths on the learned potential PET-MAD-S v1.6.0 (81 atoms): 133 s on 8 vCPUs (AMD EPYC).", "r²SCAN+rVV10 single points that steer the search in the DFT code (81 atoms): 19 s on one H100.", "search for sites and paths on the learned potential PET-MAD-S v1.6.0, corrected to the DFT points so far, 2 runs (81 atoms): 117 to 146 s each on 8 vCPUs (Intel Xeon).", "r²SCAN+rVV10 points that settle a minimum, and its search for lower states, in the DFT code (81 atoms): 29 s on one H100.", "r²SCAN+rVV10 points that settle a saddle, and its search for lower states, in the DFT code (81 atoms): 38 s on one H100.", "r²SCAN+rVV10 single point of a clean slab, with the search for lower states, in the DFT code (80 atoms): 111 s on 16 vCPUs (AMD EPYC).", "r²SCAN+rVV10 states of a free atom in the DFT code (1 atoms): 26 s on 8 vCPUs (AMD EPYC).", "r²SCAN+rVV10 single points for the adatom's vibrations in the DFT code, 2 runs (81 atoms): 15 to 17 s each on one H100.", "PBEsol relaxation of a bulk metal in the DFT code (1 atoms): 5 s on 8 vCPUs (AMD EPYC).", "PBEsol relaxation of a clean slab, 2 runs (80 atoms): 9 to 56 s each on 16 vCPUs (AMD EPYC).", "PBEsol single point of a clean slab, with the search for lower states, in the DFT code (80 atoms): 77 s on 16 vCPUs (AMD EPYC).", "PBEsol states of a free atom in the DFT code (1 atoms): 9 s on 8 vCPUs (AMD EPYC).", "PBEsol points that settle a minimum, and its search for lower states, in the DFT code (81 atoms): 23 s on one H100.", "PBEsol points that settle a saddle, and its search for lower states, in the DFT code (81 atoms): 34 s on one H100.", "RPBE relaxation of a bulk metal in the DFT code (1 atoms): 6 s on 8 vCPUs (AMD EPYC).", "RPBE relaxation of a clean slab, 2 runs (80 atoms): 12 to 65 s each on 16 vCPUs (AMD EPYC).", "RPBE single point of a clean slab, with the search for lower states, in the DFT code (80 atoms): 87 s on 16 vCPUs (AMD EPYC).", "RPBE states of a free atom in the DFT code (1 atoms): 10 s on 8 vCPUs (AMD EPYC).", "RPBE points that settle a minimum, and its search for lower states, in the DFT code (81 atoms): 24 s on one H100.", "RPBE points that settle a saddle, and its search for lower states, in the DFT code (81 atoms): 22 s on one H100."]}